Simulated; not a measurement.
{"material": "amorphous Al₆₀Si₄₀ oxynitride with 27% N", "nominal_atomic_percent": {"Al": 24.02, "N": 16.19, "O": 43.77, "Si": 16.01}, "how_its_cells_were_made": "The learned potential PET-MAD-S 1.6 cooled 6 melts of about 100 atoms (starting temperature 3900 to 4100 K) at 86 to 91 K/ps, with its pressure corrected to DFT's, to 45% of their starting temperature, and then to 300 K in a few ps. VASP, in r²SCAN+rVV10 without spin, then relaxed each glass's atoms and volume at 0 K. Springs kept the hot anions from pairing. So fast a quench leaves more disorder than a real glass has, and the composition may really crystallise or unmix.", "cell": "Number 1 of 6. One cell's values scatter about the glass's.", "atoms_in_the_cell": {"Al": 24, "N": 16, "O": 44, "Si": 16}, "structure": {"method": "A learned potential's quench, last relaxed in r²SCAN+rVV10 by our DFT code.", "cubic_cell_side_angstrom": 10.376, "positions_angstrom": {"Al": [[6.81, 8.83, 1.72], [9.09, 3.88, 2.22], [8.07, 5.76, 4.23], [2.13, 9.59, 2.32], [1.58, 6.76, 3.44], [5.3, 7.48, 4.01], [6.87, 7.31, 9.44], [2.01, 1.58, 8.65], [7.96, 9.72, 7.47], [9.5, 7.03, 9.02], [4.22, 4.6, 2.71], [6.34, 5.78, 1.41], [0.37, 3.99, 9.95], [0.49, 10.33, 4.82], [9.27, 9.88, 2.06], [4.85, 0.27, 3.31], [5.23, 4.51, 5.79], [2.46, 5.69, 8.85], [5.05, 9.73, 8.45], [1.61, 4.91, 1.68], [4.31, 3.3, 0.3], [7.96, 4.01, 9.35], [7.03, 1.68, 1.38], [6.12, 2.09, 7.82]], "N": [[6.75, 5.44, 9.61], [10.11, 1.63, 4.72], [4.51, 1.05, 4.92], [8.22, 2.43, 10.32], [0.38, 6.41, 2.19], [2.24, 9.99, 5.34], [9.49, 4.98, 8.99], [8.03, 5.48, 2.29], [7.44, 2.23, 5.14], [8.44, 8.25, 2.58], [9.57, 3.85, 6.37], [4.25, 7.67, 5.58], [3.52, 0.33, 2.08], [1.52, 4.51, 7.73], [5.92, 9.11, 3.34], [2.57, 2.08, 6.94]], "O": [[9.04, 0.5, 8.28], [5.36, 1.76, 0.65], [1.5, 7.27, 5.25], [4.59, 9.83, 10.09], [5.47, 2.86, 6.38], [0.45, 8.08, 9.14], [0.2, 3.76, 1.33], [10.12, 6.58, 7.2], [2.63, 5.44, 3.13], [7.49, 9.35, 5.82], [9.47, 6.63, 4.78], [5.11, 3.77, 4.13], [8.78, 7.09, 0.26], [3.07, 7.04, 7.96], [1.74, 8.92, 0.81], [10.0, 0.03, 0.31], [0.4, 2.29, 9.32], [6.46, 0.37, 8.04], [5.17, 6.19, 2.84], [6.07, 1.58, 3.07], [3.96, 5.05, 9.55], [1.59, 10.33, 8.87], [3.92, 10.27, 7.34], [1.53, 3.72, 5.04], [8.09, 8.11, 8.41], [0.49, 9.92, 3.02], [3.09, 3.75, 1.53], [3.2, 1.85, 9.99], [7.53, 3.22, 7.75], [7.0, 7.2, 4.55], [5.36, 5.67, 7.32], [5.34, 3.23, 8.95], [8.38, 10.34, 3.72], [5.49, 8.0, 8.22], [8.44, 2.22, 2.54], [10.09, 9.06, 5.86], [5.48, 4.24, 1.34], [7.14, 4.83, 5.54], [3.55, 4.71, 6.08], [7.56, 10.34, 1.21], [1.55, 5.29, 10.28], [2.73, 8.21, 3.41], [6.21, 7.55, 0.7], [9.49, 4.14, 3.91]], "Si": [[5.7, 2.24, 4.64], [10.27, 4.9, 7.48], [3.34, 0.74, 6.1], [2.37, 3.7, 6.45], [2.78, 8.42, 5.1], [10.3, 7.48, 5.82], [0.01, 3.27, 4.97], [4.07, 0.71, 0.55], [9.16, 6.82, 1.85], [8.54, 1.54, 4.07], [9.38, 1.31, 9.64], [7.92, 3.5, 6.18], [5.39, 4.88, 8.82], [0.91, 9.38, 9.92], [4.46, 7.16, 7.2], [7.5, 8.86, 4.24]]}}, "density": {"method": "The volume that VASP's r²SCAN+rVV10 gave after the learned potential's quench.", "known_error": "It was 4% from the measured density (root mean square) in 45 oxide glasses and dense films.", "g_per_cm3": 3.01}, "thermal_conductivity": {"method": "Calculated by the harmonic theory of Allen and Feldman, in r²SCAN+rVV10 without spin, by our plane-wave PAW DFT code. That relaxed the cell's atoms again at its volume, to 0.003 eV/Å, and found its force constants by perturbation theory, at 500 eV and Γ. They were interpolated to 4×4×4 wavevectors, with the long-ranged forces of the Born charges. A mode's diffusivity sums its couplings to the others by the heat flux, and we gave that sum's delta function a Gaussian's standard deviation of 1.6 meV, which is four spacings of the lower half of the modes. The modes have Bose–Einstein statistics, and the structure is frozen at every temperature. Anharmonicity, the long free paths of sound waves, any electrons' heat and a film's interfaces are left out.", "known_error": "It usually reads low, and it failed its check on films. For about 55 bulk oxide glasses at room temperature, it gave a median 0.8 of the measured value, and 0.65 to 1.1 for eight in ten. About a quarter of those were measured as diffusivities, which we multiplied by our own heat capacities. For 19 oxide and nitride films the median was 0.8 too, but that range was 0.5 to 1.6, and it predicted the changes between one laboratory's films no better than assuming none. In–Zn and In–Ga–Zn oxides read 0.45 to 0.75, and no oxide of Hf or Zr could be checked. Other temperatures are nearly unchecked, and the cold values can be much lower still, as Si₃N₄'s was at 100 K.", "at_300_k_w_per_m_k": 1.32, "along_x_y_and_z_at_300_k_w_per_m_k": [1.36, 1.26, 1.35], "by_temperature_w_per_m_k": {"100 K": 0.508, "150 K": 0.805, "200 K": 1.03, "250 K": 1.2, "300 K": 1.32, "400 K": 1.49, "500 K": 1.58, "600 K": 1.64}}, "dielectric_response": {"method": "Perturbation theory in r²SCAN+rVV10 by our DFT code, on a shifted 2×2×2 mesh, with the ions' part from the harmonic modes at Γ. One soft mode can dominate that part in a cell.", "known_error": "These weren't themselves checked against measurements. In 356 oxide cells both constants were a median 2% above those of a method in VASP, whose static constant erred by about 25% against measured oxides. That one was 1.6 to 1.8 times too high for five of nine films with much La or Zr, and only 0.4 to 0.6 of the four highest measured constants, those of Nb₂O₅, SrTa₂O₆, LaLuO₃ and a bismuth borate.", "electronic_dielectric_constant": 3.06, "static_dielectric_constant": 8.03, "mean_born_charges_e": {"Al": 2.8, "N": -2.19, "O": -1.89, "Si": 3.18}}, "run_times": ["r²SCAN+rVV10 relaxation, perturbation theory with a field and Allen–Feldman sums in our DFT code (100 atoms): 339 s on 16 vCPUs (AMD EPYC)."]}